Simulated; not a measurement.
{"formula": "Na3Sc3PaSe8", "space_group": "R-3m", "property": "relaxed structure and formation energy", "method": {"name": "r²SCAN+rVV10", "program": "dft", "known_error": "On compounds of Pa to Cm in our tests, with or without rVV10, it missed over 50 measured formation enthalpies by 0.07 to 0.08 eV per atom and 147 volumes by 2.2% on average. Its competing phases and elements may have used any of our builds. Put on one zero, their energies agreed within 0.13 meV per atom in nine of ten, but about one magnetic run in fifty ended in another state."}, "notes": ["A learned potential took the relaxation's first steps, and DFT finished it. No distortion of lower symmetry was looked for, except any that an order of spins or orbitals brings, so the crystal may be unstable against one.", "The values with spin–orbit coupling rest on a further run, with no atom moved and the spins started along c. All the others leave it out. With Pa to Cm we haven't tested the coupling's effect on the formation energy against measurement, and it can differ much between functionals and between programs.", "The hull is built from a list of measured and predicted phases of these elements, in the same method. Most of those were relaxed by a learned potential and then loosely by DFT, which in a few left the potential's cell as it was.", "In our tests the cohesive energies of 22 transition metals missed by 0.4 eV per atom on average, and a compound carries its elements' errors in proportion.", "In our tests the cohesive energies of Th to Cm missed by up to 1 eV per atom.", "A label such as Se1 counts that element's sites, in the structure's order.", "The formation energy is relative to bcc Na, hcp Sc (ferromagnetic in r²SCAN+rVV10, unlike the real metal; the moments lower that metal by about 40 meV per Sc atom), tetragonal Pa and trigonal Se.", "Our list of phases has no other structure of this formula, so none was compared.", "Few compounds of Pa have been made, so a missing competing phase is likelier than usual.", "A partly filled 5f shell has several states in r²SCAN, and a calculation can end in one that is up to 0.1 eV per atom above the lowest, with another gap and another ranking of the magnetic orders.", "The moments on protactinium are the spins alone, without the orbital moment, which opposes the spin and is usually as large or larger. The real moments on protactinium, and their order, may be quite different, or they may vanish.", "Protactinium has no stable isotope, so this crystal is radioactive.", "Its gap is called direct or indirect in the zone of the magnetic cell, which is twice as large as the crystal's primitive cell and folds its bands. r²SCAN puts the filled 5f levels of protactinium too high and the empty ones too low, so the real gap may be much wider than r²SCAN's.", "Its band edges weren't searched for again with spin–orbit coupling, so its gap with that may be too wide. Its two gaps alone don't show whether spin–orbit coupling has inverted the bands.", "With spin–orbit coupling a gap in r²SCAN+rVV10 is usually too narrow, unless the bands are inverted, so it needn't be nearer the real one than the gap without.", "r²SCAN+rVV10 can choose the wrong magnetic order, or give one to a crystal that really has none."], "caution": "Some of these results are doubtful; see the notes after them.", "structure": {"cell": {"a": 7.915, "c": 20.498}, "sites": [["Na", "9d", 0.5, 0, 0.5], ["Sc", "9e", 0.5, 0, 0], ["Pa", "3a", 0, 0, 0], ["Se", "6c", 0, 0, 0.2597], ["Se", "18h", 0.1594, 0.8406, 0.591]], "relaxed_in": "r²SCAN+rVV10", "before_relaxation": {"source": "a calculated one from the Alexandria database", "space_group": "R-3m", "cell": {"a": 7.946, "c": 21.063}, "sites": [["Na", "9d", 0.5, 0, 0.5], ["Sc", "9e", 0.5, 0, 0], ["Pa", "3a", 0, 0, 0], ["Se", "6c", 0, 0, 0.2607], ["Se", "18h", 0.1612, 0.8388, 0.5928]]}}, "values": {"formation_energy_eV_per_atom": -1.776, "energy_above_hull_meV_per_atom": 29, "cohesive_energy_eV_per_atom": 4.74, "band_gap_eV": 0.29, "gap_is_direct": false, "least_direct_gap_eV": 0.3, "density_g_per_cm3": 4.78, "volume_Å3_per_atom": 24.71, "magnetic_order": "antiferromagnetic", "kind_of_order_is_decided_in_this_method": false, "net_moment_μB_per_formula_unit": 0.0, "formation_energy_with_spin_orbit_eV_per_atom": -1.776, "band_gap_with_spin_orbit_eV": 0.15, "dimensions_of_bonding": 3, "is_polar": false, "nearest_neighbours_Å": {"Sc–Se": 2.72, "Pa–Se": 2.84, "Na–Se": 2.98}, "neighbours": {"Na": "6 Se (2 at 2.98 and 4 at 2.99 Å) [NaSe₆ octahedron, angles 83 to 97°]", "Sc": "6 Se (4 at 2.72 and 2 at 2.74 Å) [ScSe₆ octahedron]", "Pa": "6 Se at 2.84 Å [PaSe₆ octahedron, angles 87 to 93°]", "Se1": "3 Sc at 2.74 Å and 3 Na at 2.98 Å", "Se2": "2 Sc at 2.72 Å, 1 Pa at 2.84 Å and 2 Na at 2.99 Å"}, "shortest_distances_of_other_pairs_Å": {"Na–Na": 3.96, "Sc–Sc": 3.96, "Sc–Pa": 3.96}, "lowest_mixture_of_other_formulas": [{"formula": "NaScSe2", "space_group": "R-3m", "share_of_atoms": 0.8, "formation_energy_eV_per_atom": -1.847, "structure_is_by_analogy": true}, {"formula": "PaSe2", "space_group": "Pnma", "share_of_atoms": 0.2, "formation_energy_eV_per_atom": -1.637, "structure_is_by_analogy": true}], "energy_above_that_mixture_meV_per_atom": 29}, "notes_on_the_results": {"notes": ["Through its 6 Se, Na shares edges with 4 Na, 4 Sc and 2 Pa, and corners with 6 Sc. Through its 6 Se, Sc shares edges with 4 Na, 4 Sc and 2 Pa, and corners with 6 Na. Through its 6 Se, Pa shares edges with 6 Na and 6 Sc.", "The magnetic order is undecided, since the lowest states are too close to rank with confidence. The spins lie 7.9 Å or more apart and hardly couple, so they would be paramagnetic at all but the lowest temperatures.", "The gap depends on the order: in r²SCAN+rVV10 and on the same k-points, another state, with a net moment of 1.0 μB per formula unit, has a gap that is 0.05 eV narrower."]}, "run_times": {"relaxation_and_ground_state": ["The learned potential PET-MAD, first guess at the structure, which DFT may not use (15 atoms): 20 s on 4 vCPUs (AMD EPYC).", "r²SCAN+rVV10 single point, 3 runs (15 atoms): from 27 s (4×4×4 k-mesh, spin-polarised, light settings) to 59 s (4×4×4 k-mesh, light settings) on 4 vCPUs (Intel Xeon), summing to 1.9 min.", "r²SCAN+rVV10 single point, 6 runs (spin-polarised): from 11 s to 33 s (both of those: 30 atoms, 32 k-points, light settings) on 16 vCPUs (Intel Xeon), summing to 2.2 min.", "r²SCAN+rVV10 relaxation (15 atoms, 4×4×4 k-mesh, spin-polarised, 5 steps): 30 s on 16 vCPUs (Intel Xeon).", "r²SCAN+rVV10 single point with band energies, 3 runs (30 atoms, spin-polarised): from 27 s (24 k-points, bands at 12 k-points) to 85 s (64 k-points, bands at 77 k-points) on 16 vCPUs (Intel Xeon), summing to 2.6 min.", "r²SCAN+rVV10+SOC single point with band energies (30 atoms, 24 k-points, bands at 12 k-points): 2.7 min on 16 vCPUs (Intel Xeon).", "Together these used 2.3 vCPU-hours."]}}